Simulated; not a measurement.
{"formula": "AgV3O8", "space_group": "P2_1/m", "property": "Seebeck coefficient against doping and temperature", "of": {"carriers": "holes"}, "method": {"name": "Boltzmann equation at a constant relaxation time, on r²SCAN's bands with spin–orbit coupling", "program": "The DFT code and BoltzTraP2 26.3.1", "known_error": "In our tests on 18 doped crystals with gaps under 1 eV in r²SCAN, it missed 76 measured coefficients by 24 μV/K in the median, and nine in ten by under 100. Our checks add no k-points between the lines that a note describes, so a value can occasionally be off by several times what they show, above all where many bands cross near an edge, as in a supercell."}, "notes": ["Each mass is that of one parabolic band with as many holes and the same conductivity or Seebeck coefficient. Those are of the holes alone, and count the undoped crystal's own among them.", "The values without an axis are for grains of all orientations side by side. In so low a symmetry the axes are the conductivity's principal ones, which are found anew at each doping and temperature.", "While one sign of carrier conducts, the coefficient depends on how the relaxation time changes with energy, and not on its length. The second set of values has scattering in proportion to the density of states, which in doped crystals missed measurements by more, nearly always falling short, and sometimes had the wrong sign.", "Doping only moves the Fermi level in the static crystal's bands, which is crude at 10²¹ per cm³. Phonon drag and polarons are left out, and whether the crystal can be so doped or so heated isn't calculated.", "The remaining notes are on the crystal's structure and ground state.", "r²SCAN puts Cu's and Ag's filled d levels too high, so such a compound's gap is typically 0.8 to 1.5 eV too narrow, and can close."], "caution": "Some of these results are doubtful; see the notes after them.", "values": {"net_doping_per_cm3": [1e+18, 1e+19, 1e+20, 1e+21], "seebeck_coefficient_microvolt_per_K": {"300 K": [767, 568, 370, 171], "600 K": [514, 604, 409, 208], "900 K": [-402, -140, 402, 232]}, "seebeck_coefficient_with_scattering_by_density_of_states_microvolt_per_K": {"300 K": [744, 545, 348, 153], "600 K": [-4, 585, 401, 202], "900 K": [-583, -519, 301, 233]}, "seebeck_coefficient_by_axis_microvolt_per_K": {"best conducting": {"300 K": [770, 571, 373, 173], "600 K": [795, 602, 403, 200], "900 K": [-585, -569, 418, 216]}, "second": {"300 K": [752, 553, 355, 156], "600 K": [-437, 604, 406, 207], "900 K": [621, 586, 434, 238]}, "third": {"300 K": [802, 604, 406, 206], "600 K": [752, 620, 466, 269], "900 K": [263, 461, 272, 309]}}, "conductivity_over_relaxation_time_1e18_per_ohm_m_s": {"300 K": [0.0034, 0.034, 0.34, 3.0], "600 K": [0.0025, 0.021, 0.2, 1.9], "900 K": [0.061, 0.046, 0.15, 1.3]}, "conductivity_over_relaxation_time_by_axis_1e18_per_ohm_m_s": {"best conducting": {"300 K": [0.0069, 0.068, 0.68, 6.2], "600 K": [0.0043, 0.041, 0.41, 3.7], "900 K": [0.15, 0.084, 0.27, 2.5]}, "second": {"300 K": [0.0027, 0.027, 0.27, 2.3], "600 K": [0.0017, 0.015, 0.15, 1.4], "900 K": [0.02, 0.036, 0.11, 1.0]}, "third": {"300 K": [0.00059, 0.0059, 0.059, 0.58], "600 K": [0.0017, 0.0051, 0.05, 0.48], "900 K": [0.011, 0.016, 0.058, 0.47]}}, "undoped_seebeck_coefficient_microvolt_per_K": {"600 K": -542, "900 K": -421}, "undoped_seebeck_coefficient_with_scattering_by_density_of_states_microvolt_per_K": {"600 K": -796, "900 K": -583}, "undoped_seebeck_coefficient_by_axis_microvolt_per_K": {"best conducting": {"600 K": -844, "900 K": -582}, "second": {"600 K": 885, "900 K": 623}, "third": {"600 K": 246, "900 K": 228}}, "undoped_conductivity_over_relaxation_time_1e18_per_ohm_m_s": {"600 K": 0.0024, "900 K": 0.064}, "undoped_conductivity_over_relaxation_time_by_axis_1e18_per_ohm_m_s": {"best conducting": {"600 K": 0.0057, "900 K": 0.16}, "second": {"600 K": 0.00091, "900 K": 0.018}, "third": {"600 K": 0.00055, "900 K": 0.011}}, "undoped_carriers_of_each_sign_per_cm3": {"600 K": 2.2e+17, "900 K": 6.5e+18}, "fermi_level_below_the_valence_band_top_eV": {"300 K": [-0.18, -0.12, -0.06, 0.01], "600 K": [-0.41, -0.29, -0.17, -0.05], "900 K": [-0.5, -0.45, -0.3, -0.11]}, "conductivity_mass_in_electron_masses": {"300 K": [8.3, 8.3, 8.4, 9.3], "600 K": [14, 14, 14, 15], "900 K": [20, 20, 20, 21]}, "seebeck_mass_in_electron_masses": {"300 K": [8.3, 8.3, 8.2, 7.4], "600 K": [5.6, 5.6, 5.6, 5.1], "900 K": [4.5, 4.5, 4.5, 4.2]}, "highest_power_factor_over_relaxation_time_1e10_W_per_m_K2_s": {"300 K": 9.0, "600 K": 8.1, "900 K": 7.2}, "doping_at_that_power_factor_per_cm3": {"300 K": 8e+20, "600 K": 1e+21, "900 K": 1e+21}, "seebeck_coefficient_at_that_power_factor_microvolt_per_K": {"300 K": 191, "600 K": 208, "900 K": 232}, "gap_of_these_bands_eV": 0.91}, "structure": {"cell": {"a": 7.245, "b": 3.559, "c": 12.131, "beta": 107.24}, "sites": [["Ag", "2e", 0.1879, 0.25, 0.184], ["V", "2e", 0.6839, 0.25, 0.042], ["V", "2e", 0.7395, 0.25, 0.3078], ["V", "2e", 0.8819, 0.25, 0.5766], ["O", "2e", 0.0456, 0.25, 0.4293], ["O", "2e", 0.1772, 0.25, 0.6742], ["O", "2e", 0.3983, 0.25, 0.9592], ["O", "2e", 0.524, 0.25, 0.2218], ["O", "2e", 0.6914, 0.25, 0.4484], ["O", "2e", 0.7823, 0.25, 0.6794], ["O", "2e", 0.8024, 0.25, 0.9473], ["O", "2e", 0.855, 0.25, 0.1752]], "relaxed_in": "r²SCAN", "starting_structure": "a calculated one from the Materials Project"}, "ground_state": {"method": "r²SCAN", "program": "dft", "energy_above_hull_meV_per_atom": 0, "magnetic_order": "none"}, "notes_on_the_results": {"notes": ["The undoped crystal's own electrons and holes change the coefficient by 10 μV/K or more up to 10¹⁸ per cm³ at 600 K and up to 10²⁰ at 900 K, and the second set's often at heavier doping and lower temperature too. Those values, of which some even have their sign reversed, hang on the gap, and on giving electrons and holes the same relaxation time. r²SCAN usually makes a gap too narrow. HSE06 gives these bands a gap of 2.04 eV.", "The holes are so heavy that they may hop rather than move in bands, which the calculation assumes.", "The bands have a gap of 0.91 eV, against a gap of 0.94 eV without spin–orbit coupling.", "Within 0.3 eV of their top, the valence bands have maxima at the zone-boundary point k = (0.5, 0, 0) (one valley), at the zone-boundary point k = (0.5, 0.5, 0) (one valley, 0.03 eV lower), at a point near k = (0.5, 0.4, 0) (2 valleys, 0.20 eV lower), at the zone-boundary point k = (0.5, 0.5, −0.5) (one valley, 0.21 eV lower) and further off at other points. Here k is in the reciprocal axes of the conventional cell. Valleys with a barrier of under 15 meV between them count as one. Where two bands cross, the interpolation can make the crossing look like a valley.", "The sums count the calculated bands' states within 1.2 eV of the band edges, with BoltzTraP2's limit on the Fermi function's argument (fd._FD_XMAX) set to 60. For the second set, our script finds the mean squared velocity at each energy in bins of 0.005 meV, on up to eight randomly shifted k-meshes.", "BoltzTraP2 interpolated the bands from 574 k-points that symmetry leaves distinct, and misses further points near the edges by about 1 meV. The crystal's lattice planes lie up to 11.6 Å apart, so each k-point near a band edge was put on a line of 16 across the zone, at right angles to those planes. As a check, the sums were repeated with lines of half as many, and with a Fourier series that is smoother from one line to the next, each time with other random shifts. That changes the given tables of Seebeck coefficients and conductivities by 4% or less, with a coefficient's size taken as at least 86 μV/K and at most 500.", "The undoped values hang on the gap, and the coefficient above all on the assumption that electrons and holes have the same relaxation time. At 300 K so few carriers cross the gap that they aren't given.", "The highest power factor is sought among the dopings of 10¹⁷ to 10²¹ per cm³ that give the coefficient the carriers' own sign, and leave the Fermi level within 0.5 eV of the gap. At 600 and 900 K it is still rising at one of those limits."]}, "run_times": {"this_property": ["r²SCAN+SOC single point with band energies, 2 runs (24 atoms, 60 k-points): 24 s (bands at 44 k-points) and 38 s (bands at 118 k-points) on 16 vCPUs (AMD EPYC).", "r²SCAN+SOC single point with band energies, 3 runs (24 atoms, 60 k-points): from 69 s (bands at 153 k-points) to 2.3 min (bands at 152 k-points) on 16 vCPUs (Intel Xeon), summing to 5.4 min.", "BoltzTraP2, band interpolation and Boltzmann transport, 3 runs (24 atoms, 12 bands): from 16 s (294 irreducible k-points) to 30 s (574 irreducible k-points) on 4 vCPUs (AMD EPYC), summing to 68 s.", "BoltzTraP2, band interpolation and search for valleys (24 atoms, 12 bands, 122 irreducible k-points): 2 s on 4 vCPUs (Intel Xeon).", "Together these used 1.8 vCPU-hours."]}}